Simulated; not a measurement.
{"formula": "K2BaOsO4", "space_group": "I-4m2", "property": "band gap", "method": {"name": "HSE06, without phonons or spin–orbit coupling", "program": "dft", "known_error": "In our one test on a magnet of a 4d or 5d metal HSE06's gap was about 2 eV wider than the measured one, and in 44 magnetic insulators of 3d metals it missed by 0.7 eV on average."}, "notes": ["The least direct gap is taken within one spin.", "HSE06's band edges were sought on its k-mesh, at points where the ground state's bands lie at or near their edges, and where its own levels pointed to a narrower gap. So a place that symmetry doesn't fix is usually taken from those bands, and is only rough.", "HSE06 with spin–orbit coupling isn't set up here for magnets.", "Spin–orbit coupling, which is left out, may change this gap.", "An atomic sphere holds only a third to three quarters of a 4d or 5d ion's spin.", "Coordinates of k are in the reciprocal axes of the conventional cell.", "The remaining notes are on the crystal's structure and ground state.", "The magnetic orders were compared without spin–orbit coupling, which is strong on Os, and can change which is lowest.", "r²SCAN can choose the wrong magnetic order, or give one to a crystal that really has none."], "caution": "Some of these results are doubtful; see the notes after them.", "values": {"band_gap_eV": 1.59, "gap_type": "indirect", "valence_top_at": "near k = (0.27, 0.27, 0.01)", "conduction_bottom_at": "zone-boundary point k = (0, 0, 1)", "least_direct_gap_eV": 1.67, "least_direct_gap_at": "zone-boundary point k = (0, 0, 1)", "band_gap_with_spin_orbit_eV": null, "sizes_of_the_largest_moments_within_atomic_spheres_μB": {"Os": 0.83, "O": 0.14}}, "structure": {"cell": {"a": 6.285, "c": 7.133}, "sites": [["K", "2a", 0, 0, 0], ["K", "2c", 0, 0.5, 0.25], ["Ba", "2b", 0, 0, 0.5], ["Os", "2d", 0, 0.5, 0.75], ["O", "8h", 0.2879, 0.7879, 0.25]], "relaxed_in": "r²SCAN", "starting_structure": "a calculated one from the Alexandria database"}, "ground_state": {"method": "r²SCAN", "program": "dft", "energy_above_hull_meV_per_atom": 5, "band_gap_eV": 0.4, "band_gap_with_spin_orbit_eV": 0.3, "magnetic_order": "ferromagnetic"}, "notes_on_the_results": {"notes": ["Both edges belong to the majority spin.", "HSE06 can hold up moments and open a false gap in a compound of a 4d or 5d metal that is really a metal, as many ruthenates and molybdates are."]}, "run_times": {"this_property": ["HSE06 single point with band energies (8 atoms, 75 k-points, bands at 5 k-points, spin-polarised): 28 s on 16 vCPUs (Intel Xeon)."]}}